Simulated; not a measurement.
{"molecule": "Ga(OMe)2", "what": "The cross section and rate for the ionisation of dimethoxogallium by electrons, with its polarisability, in the gas", "formula": "C2H6GaO2", "ligands": {"OMe": "methoxo"}, "about": "Each species is calculated as one molecule in vacuum, in its lowest form found. Molecules are chosen to fill series, and some have never been made.", "series": ["The ions of M(OMe)2, in the gas", "The ions of Ga(OMe)X, in the gas", "The ions of GaX2, in the gas", "The ions of GaH₂₋ₙ(OMe)ₙ, in the gas", "The ions of GaMe₂₋ₙ(OMe)ₙ, in the gas", "The ions of GaCl₂₋ₙ(OMe)ₙ, in the gas", "The ions of Ga(OMe)ₙ, in the gas"], "method": {"structure": "The lowest form found of the neutral, a doublet, from starts that the learned potential OrbMol-v2 proposed. It was relaxed in ωB97X-D3(BJ), in PySCF.", "cross_section": "The binary-encounter-Bethe (BEB) model of Kim and Rudd (Phys. Rev. A 50, 3954), a formula with no fitted constant, on the binding and kinetic energies of Hartree–Fock orbitals from PySCF 2.15.1. Those are in def2-TZVP. The level with the largest share (99%) of the orbital that ωB97X-D3(BJ)'s ion lacks is moved to ωB97M-V's vertical ionisation energy, as is any that lies above that, and the others keep Hartree–Fock's energies, which are often too deep. The rates depend strongly on those levels, so they're rougher than the peak. It's the total over all the ions that a collision gives, but leaves out excitation followed by autoionisation. Orbitals of like energies are listed together. Atoms beyond Ne have that basis uncontracted, and SBKJC core potentials, after Huo and Kim (Chem. Phys. Lett. 319, 576). Ionisation from those cores is left out.", "on_G₀W₀'s_levels": "The same sum, on ωB97X-D3(BJ)'s orbitals in that basis, with their binding energies from PySCF's G₀W₀ (density-fitted, by analytic continuation), and with no level moved. Each estimates a band of the photoelectron spectrum, without spin–orbit coupling, though beyond about 20 eV a real band often breaks up into satellites. Levels that DFT puts deeper than 40 eV only keep DFT's energies, and are marked so. A level's make-up is Löwdin's, in the free atoms' orbitals. Each spin has levels of its own, which only roughly stand for the ion's multiplets.", "dipole_and_polarisability": "ωB97M-V without its VV10 term, in PySCF, with all electrons in x2c-TZVPPall and diffuse functions. The polarisability is the electronic part alone, from the dipole in small static fields."}, "checks_against_measurements": ["On 13 measured peak cross sections of main-group molecules (etchants, CO2 and halides of Si, Ga, Ge and Sn), BEB on Hartree–Fock's levels is off by a mean of 1.54 Å² (20.6%), and it misses the limits that were set beforehand (20% in values, 50% in their differences, and 85% of those with the right sign). Its mean signed error is -9.8%, and its largest is 3.71 Å². Its differences between related molecules are 38% off, and 10 of the 11 that are clearly not zero have the right sign. On those 13, BEB on G₀W₀'s levels is off by 22.7%, and misses the limits too. On 7 more (alcohols, oxides of nitrogen and C2H2), which are too few to judge, the two are off by 12.5% and 20.6%, or 16.1% and 19.5% with a rough value for SiMe4.", "The rates, and the cross sections away from the peak, aren't checked.", "On 240 measured photoelectron bands up to 20 eV, of 50 small closed-shell molecules with no metal (matched in order), G₀W₀ is off by a mean of 0.24 eV (1.6%) and at most 1.0 eV, which passes the limit of 3% that was set beforehand. On 58 measured first bands of closed shells, many with heavy atoms, G₀W₀ is off by a mean of 0.15 eV (1.3%) and at most 0.5 eV, which passes the limit of 3% that was set beforehand. Radicals' aren't checked.", "On 16 measured polarisabilities (of hydrides, halides, three metallocenes and OsO4), ωB97M-V is off by a mean of 0.31 Å³ (3.6%), which passes the limit of 6% that was set beforehand, as do its trends. It had no case like this one, so this counts as unchecked."], "vertical_ionisation_energy_eV": {"ωB97M-V": 8.39, "PBE0-D3(BJ)": 8.29, "r²SCAN-D4": 8.23, "B2GP-PLYP-D3(BJ)": 8.21, "CCSD(T)": 8.24}, "Hartree–Fock_orbitals_[binding_eV,kinetic_eV,electrons]": [[9.3, 36.1, 1, "moved to the ionisation energy"], [11.6, 55.1, 3], [12.0, 50.4, 2], [12.3, 50.6, 2], [13.2, 41.8, 1], [15.4, 57.0, 2], [16.2, 40.9, 2], [16.6, 34.0, 5], [17.1, 40.8, 1], [17.4, 42.0, 1], [18.1, 42.8, 1], [24.3, 48.6, 2], [24.7, 43.3, 2], [32.1, 341.9, 10], [35.8, 93.6, 2], [35.9, 84.4, 2], [123.4, 166.7, 6], [179.4, 88.6, 2], [306.6, 436.0, 4], [558.7, 794.5, 4]], "BEB_cross_section_Å²": {"10 eV": 0.152, "12 eV": 0.378, "15 eV": 1.32, "20 eV": 3.45, "30 eV": 6.95, "50 eV": 10.2, "70 eV": 11.2, "100 eV": 11.3, "200 eV": 9.47, "500 eV": 5.93, "1000 eV": 3.72}, "its_peak": {"eV": 86, "Å²": 11.4}, "BEB_rate_coefficient_for_Maxwellian_electrons_m³_per_s": {"kT = 2 eV": {"value": 2.6e-16, "with_the_methods'_highest_and_lowest_ionisation_energies": [2.6e-16, 2.8e-16]}, "kT = 3 eV": {"value": 2e-15, "with_the_methods'_highest_and_lowest_ionisation_energies": [2e-15, 2.1e-15]}, "kT = 5 eV": {"value": 1.3e-14, "with_the_methods'_highest_and_lowest_ionisation_energies": [1.3e-14, 1.3e-14]}, "kT = 10 eV": {"value": 7e-14, "with_the_methods'_highest_and_lowest_ionisation_energies": [7e-14, 7.1e-14]}}, "on_G₀W₀'s_levels": {"G₀W₀_levels_[binding_eV,kinetic_eV,electrons,make-up]": [[8.4, 44.2, 1, "38% Ga 4s, 34% O 2p"], [10.3, 60.6, 2, "78% O 2p"], [10.5, 55.7, 1, "68% O 2p"], [10.8, 52.6, 2, "66% O 2p"], [11.2, 55.6, 1, "64% O 2p"], [11.3, 49.8, 1, "49% O 2p"], [12.1, 44.0, 1, "36% O 2p"], [14.3, 61.0, 2, "55% O 2p, 26% C 2p"], [15.1, 39.4, 2, "42% C 2p, 31% O 2p"], [15.4, 32.7, 4, "50% C 2p, 26% H 1s"], [15.5, 36.8, 1, "46% C 2p, 26% O 2p"], [15.7, 41.0, 1, "41% C 2p, 33% O 2p"], [16.4, 44.0, 2, "44% O 2p, 24% C 2p"], [21.8, 61.5, 2, "34% C 2s, 33% H 1s"], [22.1, 49.8, 2, "36% C 2s, 30% H 1s"], [26.4, 344.2, 10, "96% Ga 3d"], [30.4, 76.9, 4, "64% O 2s"], [105.3, 165.5, 6, "100% Ga 3p", "DFT's"], [156.1, 87.9, 2, "100% Ga 3s", "DFT's"], [280.6, 435.6, 4, "99% C 1s", "DFT's"], [522.5, 793.9, 4, "100% O 1s", "DFT's"]], "BEB_cross_section_Å²": {"10 eV": 0.126, "12 eV": 0.64, "15 eV": 1.81, "20 eV": 4.44, "30 eV": 8.32, "50 eV": 11.9, "70 eV": 12.9, "100 eV": 12.8, "200 eV": 10.7, "500 eV": 6.69, "1000 eV": 4.2}, "its_peak": {"eV": 82, "Å²": 13.0}, "BEB_rate_coefficient_for_Maxwellian_electrons_m³_per_s": {"kT = 2 eV": 3.5e-16, "kT = 3 eV": 2.6e-15, "kT = 5 eV": 1.6e-14, "kT = 10 eV": 8.5e-14}, "agreement": "Its first level, at 8.44 eV, is 1% above ωB97M-V's vertical ionisation energy. Its peak is 14% above that on Hartree–Fock's levels, and its rate at kT = 3 eV is 33% above theirs."}, "in_ωB97M-V": {"dipole_moment_D": 2.32, "mean_polarisability_Å³": 10.5}, "atoms_in_ωB97X-D3(BJ)_Å": "Ga 0.000 0.000 0.000; C 2.316 -0.598 -1.558; O 1.535 0.350 -0.860; H 1.749 -1.098 -2.353; H 3.154 -0.069 -2.022; H 2.725 -1.366 -0.892; C -1.888 1.511 1.518; O -0.695 1.468 0.763; H -2.765 1.240 0.918; H -1.851 0.849 2.392; H -2.024 2.536 1.875", "run_times": ["ωB97X-D3(BJ) relaxations of a neutral species, with its vibrations, and its single points in four functionals and with spin–orbit coupling, and its ions at that structure, its Hartree–Fock orbitals and its dipole in small fields, in PySCF (11 atoms): 758 s on 4 vCPUs (Intel Xeon).", "ωB97X-D3(BJ) single points of a neutral and its cation, with the neutral's Hartree–Fock orbitals and G0W0 levels, in PySCF (11 atoms): 172 s on 4 vCPUs (AMD EPYC)."]}